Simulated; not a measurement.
{"formula": "CsSb(SO4)F2", "space_group": "Pna2_1", "property": "Bader charges", "method": {"name": "r²SCAN, with Bader's analysis of the density", "program": "our DFT code", "known_error": "In our tests on over 100 crystals, our DFT code's and VASP's mean charges of an element differed by 0.01 e in the median, and by about 0.3 e at most, in perchlorates, where our DFT code's match a calculation with all the electrons."}, "notes": ["A Bader charge is not an oxidation state: in a salt it's usually smaller, and in an alloy it also counts how the atoms share the space.", "Our own script averages the atoms' charges, and gives any maximum of the density on a bond between two like atoms of a non-metal or metalloid to those atoms.", "The values leave out spin–orbit coupling.", "The remaining notes are on the crystal's structure and ground state.", "The gap in r²SCAN is typically 20 to 30% too narrow, by our tests.", "With spin–orbit coupling a gap in r²SCAN is usually too narrow, so it needn't be nearer the real one than the gap without."], "caution": "The crystal's structure or ground state is in some doubt; see the notes after the results.", "values": {"mean_charges_e": {"Cs": 0.94, "Sb": 2.2, "S": 4.05, "O": -1.42, "F": -0.76}, "mean_basin_volumes_Å3": {"Cs": 34.5, "Sb": 19.8, "S": 3.6, "O": 16.6, "F": 15.7}}, "structure": {"cell": {"a": 9.995, "b": 11.586, "c": 5.378}, "sites": [["Cs", "4a", 0.0176, 0.1624, 0], ["Sb", "4a", 0.1713, 0.5793, -0.0088], ["S", "4a", 0.2034, 0.3638, 0.4383], ["O", "4a", 0.0836, 0.3339, 0.5808], ["O", "4a", 0.158, 0.418, 0.1951], ["O", "4a", 0.2053, 0.9392, 0.0721], ["O", "4a", 0.2245, 0.7561, 0.8554], ["F", "4a", 0.1352, 0.0635, 0.5224], ["F", "4a", 0.174, 0.6513, 0.3156]], "relaxed_in": "r²SCAN", "starting_structure": "a calculated one from the Materials Project"}, "ground_state": {"method": "r²SCAN", "program": "our DFT code", "energy_above_hull_meV_per_atom": 0, "magnetic_order": "none"}, "notes_on_the_results": {"notes": ["The remaining notes are on the crystal's structure and ground state.", "The ground state's band edges weren't searched for again with spin–orbit coupling, so its gap with that may be too wide."]}, "run_times": {"this_property": ["Our DFT code, r²SCAN single point with Bader charges (36 atoms, 72 k-points): 37 s on 16 vCPUs (Intel Xeon)."]}}